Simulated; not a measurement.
{"step": "IrCl(CO)3* + H* → Ir(CO)3* + HCl*", "covered_by": "H*, 16 in the cell, or 10.2 a nm²", "face": "IrSi(011)", "about": "Part of a network of reactions for the thermal atomic layer deposition of IrSi on itself. The slab was cut from the crystal at rev-vdW-DF2's lattice (a = 5.556, b = 3.295, c = 6.265 Å), and is 7.4 Å thick, with its lowest 50% of atoms held and Si outermost. In rev-vdW-DF2 it had the lowest surface energy, by only 1 to 3%, of 38 endings of 9 low-index faces that aren't polar, each in its smallest cell, at chemical potentials midway between those of the film's equilibria with its two neighbouring solids. In rev-vdW-DF2's tests of this slab with Cl, CO and an adatom, a finer k-mesh than the energies' moved an energy of adsorption by up to 0.03 eV (1.6%), and more held layers by 0.07 eV (4.1%), where the percentages are of those energies' mean size.", "method": "Plane-wave PAW DFT in our DFT code. rev-vdW-DF2 made the structures and vibrations, from starts that learned potentials proposed, and r²SCAN+rVV10, optB88-vdW and RPBE are single points on those structures. optB88-vdW is close kin to rev-vdW-DF2, so their agreement shows little. RPBE has no dispersion, so it binds large fragments too weakly, to the slab and to each other. A star marks what is adsorbed. Energies are electronic, with no zero-point energy unless they say so. PET-MAD ran with D3 dispersion. The slab is Ir48Si48, with its lowest 48 atoms held, in a cell of 1.57 nm² by 25 Å, with a dipole correction. Its k-mesh is 2×2 shifted for structures and 2×2 shifted for energies, which are extrapolated from a Gaussian smearing of 0.2 eV. Each energy had a search for lower electronic states. rev-vdW-DF2's also tested for a magnet, and the other methods have spin only where it found one. In a bond or a structure the slab's atoms are marked (s) and the layer's (l), and z is from the slab's highest atom under the layer alone. Atoms count as bonded within 1.22 times the sum of their covalent radii plus 0.1 Å, and hollows of different stacking aren't told apart. Wavenumbers are with the slab held still, so by the reduced mass the stretch of a bond to one of its atoms is too low, by up to about half where that atom is much the lighter. The layer is held still too, so the stretch of a heavy atom's bond to one of its light atoms can be several times too low. The layer's copies are spectators, and whatever the equation names is added to them. Every structure has that same count, which stay whole on the slab but are arranged anew, and its energy is taken against the layer alone, as its own search arranged it, which needn't be the lowest way. What is added can squeeze the spectators into the rest of a small cell, which can cost more than on a wide face at this coverage. Only a metal atom that is added, bare or in a complex, may bond to spectators, and not if one of its ligands is their like. Any other bond to one counts as another species, and so as another step. Whether such a layer would form, or last at a process's temperature, isn't tested here. Each reactant and product is at its lowest found, in a cell of its own with the whole layer. But IrCl(CO)3* was sought by landing the free molecule, so a lower form may lie behind a barrier. A path may pass through such a form, and the values still count from the given one.", "the_layer_alone_in_rev-vdW-DF2": {"copies_by_their_bonds": {"H to 1 Si": 8, "H to 1 Ir": 8}}, "search": "The learned potential PET-MAD began 18 scans and 40 guesses with the bonds half made, tried tops in 64 further arrangements of the spectators, and refined the lowest. DFT tried 3 of its lowest paths, and a lower one may exist. Moves between sites, of the spectators too, are taken to be faster than the step.", "known_errors": ["Against 15 barriers of small molecules on Ru, Rh, Ir and NiAl, derived from measurements (three are those of functionals that match molecular beams, one of them RPBE), the mean absolute error was 0.41 eV (46% of the mean size) in rev-vdW-DF2, 0.50 (55%) in r²SCAN+rVV10, 0.35 (39%) in optB88-vdW and 0.16 (18%) in RPBE. On average rev-vdW-DF2 put the 7 from the gas 0.56 eV (77%) too low, the 5 splittings on the surface 0.29 eV (31%) too low and the 3 recombinations 0.28 eV (22%) too high. In rev-vdW-DF2, 29 differences between them of over 0.2 eV (0.87 on average) were 58% off, and 86% had the right sign. So rev-vdW-DF2 missed our pass mark (0.2 eV and 25%, with differences under 50% off and 85% right in sign). RPBE met it. Trends between faces are barely tested. No measured case had a halogen, a precursor or a large ligand, or was on Mo or a silicide.", "In all 26 whole reactions that were checked against tabulated enthalpies (of metal halides, carbonyls and RuO₄), all four methods put the way from the gaseous precursor to the film too far uphill, by a mean 1.6 to 1.9 eV a molecule (47% to 57% of the mean size). Their spread doesn't show this error, and how it's shared among the steps is unknown.", "That check is of clean faces. Among spectators only two values were checked, water's binding among O on Ru and CO's barrier to burning among O on Rh (with 0.44 of a layer, against the measured 0.5), and the mean absolute error was 0.18 eV (20% of the mean size) in rev-vdW-DF2, 0.33 (37%) in r²SCAN+rVV10, 0.18 (21%) in optB88-vdW and 0.27 (30%) in RPBE. These are too few for a pass.", "A lower arrangement may exist. A fragment that is no step's reactant has seldom had such a start.", "Of 161 random states and tops on covered faces, a search twice as long from another seed found one lower by over 0.1 eV for 29 (18%), by 1.12 eV at most, and only a higher one for 25. It found one for 1 of the 2 that had none.", "In 14 random cases with no spin in the narrower cells, VASP's r²SCAN+rVV10 gave the saddles' heights over their two ends within 0.008 eV of this program's on average (1.0% of their mean size), and 0.04 eV at worst."], "outcome": "On the lowest proposed path DFT couldn't converge this step's saddle, so the barrier is only an estimate, which may be too high or too low. The top is no stationary point: DFT relaxed it with its reacting coordinates held where PET-MAD's path was highest, and with springs on any other bond within the adsorbate that was about to part. ", "top_above_the_reactants_eV": {"clean": {"rev-vdW-DF2": 1.34, "r²SCAN+rVV10": 1.56, "optB88-vdW": 1.33, "RPBE": 1.26}}, "in_rev-vdW-DF2": {"apart": {"IrCl(CO)3*": "Ir to 2 Ir and 1 Si; C to 1 Ir; Cl to 1 Si", "H*": "H to 1 Ir"}, "at_the_top": {"bonds_to_the_slab_Å": {"Ir1–Si(s)": [2.51, 2.52], "Ir1–Ir(s)": [2.89, 3.01], "C2–Ir(s)": [2.08]}, "own_bonds_Å": {"Ir1–C2": 2.05, "C2–O3": 1.18, "Ir1–C4": 1.91, "C4–O5": 1.15, "Ir1–C6": 1.91, "C6–O7": 1.15, "Cl8–H9": 1.45}, "bader_charge_e": -0.4, "bader_charges_e": {"Ir1": 0.24, "C2": 0.85, "O3": -1.09, "C4": 0.98, "O5": -1.08, "C6": 0.95, "O7": -1.09, "Cl8": -0.38, "H9": 0.23}, "work_function_eV": {"the_layer_alone": 5.08, "with_it": 5.3}, "wavenumbers_cm-1": "44i 34 51 52 60 75 77 87 90 119 158 239 368 383 398 446 456 466 479 503 523 549 654 1113 1810 2007 2034", "to_the_nearest_spectators_Å": ["O3–H(l) 2.32", "O3–H(l) 2.72", "Cl8–H(l) 2.87"]}}, "doubts": ["Some of these results are doubtful; see the notes after them."], "notes_on_the_results": {"doubts": ["In rev-vdW-DF2 3 of 5 starts of IrCl(CO)3* on the clean face didn't stay as they were. The lowest of those became IrCl(CO)2* + CO*, 0.33 eV below the given state, which may be short-lived.", "On PET-MAD 38 of 112 starts of IrCl(CO)3* on the clean face broke up, so it may split as it lands. Its state is only the lowest that stayed whole."]}, "run_times": ["a search for a fragment's layers with the learned potential PET-MAD (133 atoms): 2,887 s on 16 vCPUs (AMD EPYC).", "anneals by molecular dynamics, and relaxations with a learned potential, and not DFT (112 atoms): 94 s on one shared H100.", "relaxations with a learned potential, and not DFT (112 atoms): 1 s on one shared H100.", "rev-vdW-DF2 relaxation of a slab in our DFT code, 5 runs (112 atoms): 78 to 126 s each on 16 vCPUs (AMD EPYC).", "rev-vdW-DF2 single point on a slab in our DFT code, with a search for lower electronic states, 4 runs (112 to 121 atoms): 82 to 854 s each on 16 vCPUs (AMD EPYC, Intel Xeon).", "a search for a fragment's poses with the learned potential PET-MAD (104 atoms): 1,069 s on 16 vCPUs (AMD EPYC).", "a search for a step's saddles with the learned potential PET-MAD, 2 runs (105 to 121 atoms): 3,378 to 4,295 s each on 16 vCPUs (AMD EPYC, Intel Xeon).", "a search for a fragment's poses among spectators with the learned potential PET-MAD (120 atoms): 759 s on 16 vCPUs (AMD EPYC).", "rev-vdW-DF2 search for a saddle and its ends in our DFT code, with the learned potential PET-MAD choosing the steps (121 atoms): 3,037 s on 16 vCPUs (AMD EPYC).", "r²SCAN+rVV10 single point on a slab in our DFT code, with a search for lower electronic states, 2 runs (112 to 121 atoms): 144 to 166 s each on 16 vCPUs (AMD EPYC).", "optB88-vdW single point on a slab in our DFT code, with a search for lower electronic states, 2 runs (112 to 121 atoms): 68 to 125 s each on 16 vCPUs (Intel Xeon).", "RPBE single point on a slab in our DFT code, with a search for lower electronic states, 2 runs (112 to 121 atoms): 35 to 46 s each on 16 vCPUs (Intel Xeon).", "rev-vdW-DF2 force constants of an adsorbate by finite differences in our DFT code, 2 runs (121 atoms): 657 to 783 s each on 16 vCPUs (AMD EPYC, Intel Xeon)."]}